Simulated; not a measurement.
{"formula": "Cs5TcO4Cl2", "space_group": "Amm2", "property": "effective masses", "method": {"name": "r²SCAN+rVV10 without spin–orbit coupling or phonons, as the bare bands' conductivity masses, averaged over each edge's carriers at 300 K", "program": "The DFT code and BoltzTraP2 26.3.1"}, "notes": ["A carrier's mass is the harmonic mean over directions.", "The distance to the next band is the least at one k-point, among the states within 0.1 eV of the edge.", "The masses are averaged over magnetic domains.", "The moments are held in their order, which a real crystal may have lost at 300 K. Another order, even of nearly the same energy, can halve or double a heavy mass.", "Values are capped at 50 mₑ. A heavier mass is only rough, and the interpolation's noise can make it far too light.", "The remaining notes are on the crystal's structure and ground state.", "Without a U, the gap in r²SCAN+rVV10 of a compound with moments on an open d shell can be several times too narrow.", "r²SCAN+rVV10 can choose the wrong magnetic order, or give one to a crystal that really has none."], "caution": "Some of these results are doubtful; see the notes after them.", "structure": {"cell": {"a": 9.205, "b": 10.589, "c": 7.094}, "sites": [["Cs", "2a", 0, 0, 0], ["Cs", "8f", 0.2949, 0.1825, 0.368], ["Tc", "2b", 0.5, 0, 0.8707], ["O", "4c", 0.3387, 0, 0.0212], ["O", "4e", 0.5, 0.1354, 0.7062], ["Cl", "4d", 0, 0.1904, 0.6342]], "relaxed_in": "r²SCAN+rVV10", "starting_structure": "a calculated one from the Alexandria database"}, "values": {"electron_mass_mₑ": 3.3, "electron_masses_by_direction_mₑ": {"along c": 2.1, "along a": 4.5, "along b": 5.1}, "electron_density_of_states_mass_mₑ": 2.5, "effective_density_of_conduction_states_at_300_K_per_cm3": 9.9e+19, "distance_to_the_next_conduction_band_of_its_spin_eV": 0.02, "hole_mass_mₑ": 35, "hole_masses_by_direction_mₑ": {"along a": 13, "along b": "over 50", "along c": "over 50"}, "hole_density_of_states_mass_mₑ": 13, "effective_density_of_valence_states_at_300_K_per_cm3": 1.1e+21, "distance_to_the_next_valence_band_of_its_spin_eV": 0.04}, "ground_state": {"method": "r²SCAN+rVV10", "program": "dft", "energy_above_hull_meV_per_atom": 80, "magnetic_order": "antiferromagnetic", "kind_of_order_is_decided_in_this_method": false}, "notes_on_the_results": {"notes": ["Holes: 13.3 mₑ along a, 190 along b and 210 along c, with a harmonic mean of 35.1. Their density-of-states mass, with all bands and valleys, is 12.5 mₑ. At the edge's own wavevector, the next band of its spin lies 0.13 eV lower. Among the states within 0.1 eV of the edge, that vertical distance falls to about 0.04 eV.", "The gap of these bands, 1.54 eV, is well under HSE06's, 2.71, so their edges may be other states than the real ones, or have other shapes.", "The magnetic cell is twice as large as the crystal's primitive cell. That folds the bands, so the next band can be the same one, brought from another wavevector.", "The remaining notes are on the crystal's structure and ground state.", "The crystal's relaxation moved far from the starting structure.", "The magnetic order is undecided, since the lowest states are too close to rank with confidence."], "on_the_method": {"known_error": "We have no test on magnets or on bands as narrow as its electrons' and holes', whose masses depend strongly on the functional, and whose real carriers often hop as small polarons."}}, "run_times": {"this_property": ["r²SCAN+rVV10 single point with band energies, 5 runs (24 atoms, 64 k-points, spin-polarised): from 76 s (bands at 107 k-points) to 17 min (bands at 320 k-points) on 16 vCPUs, summing to 31 min.", "BoltzTraP2, band interpolation and Boltzmann transport (24 atoms, 14 bands, 318 irreducible k-points): 5 s on 4 vCPUs (AMD EPYC).", "Together these used 8.3 vCPU-hours."]}}